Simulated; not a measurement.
{"formula": "SrCa2Pt2", "space_group": "P4/mbm", "property": "electric field gradients and quadrupole couplings", "method": {"name": "r²SCAN", "program": "dft", "known_error": "These runs use's own PAW data, which differ from the ground state's."}, "notes": ["The gradients are for atoms at rest. Vzz is the tensor's principal value of largest size. A coupling is the size of eQVzz/h, for the isotope's tabulated quadrupole moment Q (Stone, IAEA, INDC(NDS)-0833, 2021).", "Spin–orbit coupling is left out, which can move the gradients at and beside Pt. In our tests it moved some heavy elements' by next to nothing, and Bi's in Bi₂Se₃ by over half.", "We haven't compared a gradient at Pt with measurement, so the known error doesn't cover it."], "caution": "Some of these results are doubtful; see the notes after them.", "values": {"sites": {"Sr": {"Vzz_1e21_V_per_m2": 7.37, "asymmetry": 0.0, "isotope": "87Sr", "quadrupole_coupling_size_MHz": 54.4, "highest_NQR_line_MHz": 9.06}, "Ca": {"Vzz_1e21_V_per_m2": 3.31, "asymmetry": 0.0, "isotope": "43Ca", "quadrupole_coupling_size_MHz": 3.27, "highest_NQR_line_MHz": 0.701}, "Pt": {"Vzz_1e21_V_per_m2": -18.9, "asymmetry": 0.68, "Vzz_axis": "at right angles to c (towards a neighbouring Pt)"}}}, "structure": {"cell": {"a": 7.856, "c": 4.181}, "sites": [["Sr", "2a", 0, 0, 0], ["Ca", "4h", 0.1583, 0.6583, 0.5], ["Pt", "4g", 0.3753, 0.8753, 0]], "relaxed_in": "r²SCAN", "starting_structure": "a calculated one from the Alexandria database"}, "ground_state": {"method": "r²SCAN", "program": "dft", "energy_above_hull_meV_per_atom": 74, "magnetic_order": "none"}, "notes_on_the_results": {"notes": ["By Löwdin's projections in the DFT code, Pt's d orbitals hold 9.23 electrons, and dxy + dx²−y² − (dxz + dyz)/2 − dz² is +0.03, with z along the axis of Vzz. These counts move charge from anions to cations, so they compare only between sites with like neighbours, and to about 0.03 electron. A positive imbalance makes Vzz more positive, but uneven p orbitals, which aren't counted, often outweigh it.", "The gradient at Pt is what is left of large parts that cancel.", "At Sr and Ca, a coarser mesh of k-points may change the gradient by up to a quarter, or by 0.04 × 10²¹ V/m² where it is small."]}, "run_times": {"this_property": ["r²SCAN single point with electric field gradients (10 atoms, 1,536 k-points): 2.5 min on 4 vCPUs (Intel Xeon).", "r²SCAN single point with electric field gradients on a coarser k-mesh as a check (10 atoms, 704 k-points): 89 s on 4 vCPUs (Intel Xeon).", "r²SCAN single point (10 atoms, 350 k-points): 35 s on 4 vCPUs (Intel Xeon).", "Together these used 18 vCPU-minutes."]}}